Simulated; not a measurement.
{"formula": "CrIr5P", "space_group": "P4/mmm", "property": "magnetic ground state among collinear orders", "method": {"name": "r²SCAN", "program": "dft", "known_error": "On metals of V to Ni other than oxides and halides in our tests, it told rightly whether a magnet has a net moment or is an antiferromagnet in 82 of 96, made strong magnets' net moments 14% too large on average, and gave moments to 13 of 22 that have no magnetic order. Its competing phases and elements may have used any of our builds. Put on one zero, their energies agreed within 0.13 meV per atom in nine of ten, but about one magnetic run in fifty ended in another state."}, "notes": ["The moments are spins alone, and a site's is that within a sphere whose radius is about 0.4 of its atom's shortest bond.", "A label such as Ir1 counts that element's sites, in the structure's order.", "The values with spin–orbit coupling rest on a further run, with no atom moved and the spins started along c. All the others leave it out.", "The polarisation is averaged over about 0.1 eV.", "Moments that are too large can reverse the polarisation's sign, as they do in iron.", "r²SCAN puts the magnetic metals Cr, Fe and Co too low in energy beside many of their compounds, so one that has been made can seem unstable, most of all where that element is among its competing phases.", "In our tests r²SCAN made most magnetic metals' net moments too large, a few by over half. A weak moment can be several times too large, and even a large one may not be real."], "caution": "Some of these results are doubtful; see the notes after them.", "values": {"magnetic_order": "ferromagnetic", "kind_of_order_is_decided_in_this_method": true, "net_moment_μB_per_formula_unit": 1.29, "magnetisation_T": 0.15, "site_moments_μB": {"Cr": 2.04, "Ir1": -0.13, "Ir2": -0.13}, "spin_polarisation_at_fermi_level_percent": 31, "with_spin_orbit": {"sizes_of_spin_moments_μB": {"Cr": 2.09}, "net_spin_moment_μB_per_formula_unit": 1.4}, "without_it_on_the_same_k_points": {"sizes_of_spin_moments_μB": {"Cr": 2.04}, "net_spin_moment_μB_per_formula_unit": 1.36}, "list_of_orders": [{"order": "parallel spins", "energy_meV_per_magnetic_atom": 0}, {"order": "spins opposed in none of the Cr–Cr pairs at 3.87 Å and half at 6.56 Å", "energy_meV_per_magnetic_atom": 5.6}, {"order": "spins opposed in none of the Cr–Cr pairs at 3.87 Å and all at 6.56 Å", "energy_meV_per_magnetic_atom": 16.6}, {"order": "spins opposed in all of the Cr–Cr pairs at 3.87 Å and all at 6.56 Å", "energy_meV_per_magnetic_atom": 73}]}, "structure": {"cell": {"a": 3.87, "c": 6.56}, "sites": [["Cr", "1a", 0, 0, 0], ["Ir", "1c", 0.5, 0.5, 0], ["Ir", "4i", 0, 0.5, 0.2844], ["P", "1d", 0.5, 0.5, 0.5]], "relaxed_in": "r²SCAN", "starting_structure": "a calculated one from the Alexandria database"}, "ground_state": {"method": "r²SCAN", "program": "dft", "energy_above_hull_meV_per_atom": 83}, "notes_on_the_results": {"notes": ["By their coarse meshes of k-points, the list's energies can be several meV off.", "This is the lowest state found from 12 collinear starts. The list's distances and energies, per Cr, are from rougher runs with fewer k-points, on the structure relaxed from parallel spins. With the two compared states relaxed and with the full k-points, the best other state of short period (spins opposed in none of the pairs at 3.87 Å and all at 6.56 Å) lies 16.6 meV per Cr higher. An order that turns over less often, as with two layers up and two down, or unevenly, as with one spin in four, lies closer to parallel spins, at +8.6 meV per Cr with the full k-points, but isn't counted as the best other state. The list leaves out further states, from +87 up."]}}